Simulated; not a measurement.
{"formula": "Hf3TiO8", "space_group": "P-1", "property": "pair of antisites", "of": {"defect": "Hf and Ti on each other's sites", "charge": 0}, "method": {"name": "r²SCAN supercell, relaxed in a fixed cell", "program": "dft", "known_error": "It wasn't checked against measurement; in seven tests a larger cell changed it by up to 0.34 eV, and may change it by more where the two atoms aren't neighbours or leave their sites."}, "notes": ["Two nearby atoms of unlike elements, from among Hf and Ti, were exchanged in a supercell of 96 atoms that repeats every 10.5 Å, and all atoms were relaxed in the fixed cell.", "Only the neutral defect was calculated, though in a crystal with a gap a charged one may cost less.", "An element's sites are numbered in the order in which the structure lists them.", "The values leave out spin–orbit coupling.", "The remaining notes are on the crystal's structure and ground state.", "In a wide-gap oxide of Ti, V, Nb, Ta, Mo or W, the gap in r²SCAN is typically 0 to 15% below the measured edge of absorption, by our tests."], "structure": {"cell": {"a": 5.044, "b": 5.26, "c": 10.203, "alpha": 90.66, "beta": 90.83, "gamma": 99.17}, "sites": [["Hf", "2i", 0.2154, 0.2859, 0.4804], ["Hf", "2i", 0.2183, 0.2916, 0.9786], ["Hf", "2i", 0.2201, 0.794, 0.7704], ["Ti", "2i", 0.2484, 0.7938, 0.2731], ["O", "2i", 0.0391, 0.0346, 0.6243], ["O", "2i", 0.0505, 0.0217, 0.1219], ["O", "2i", 0.0613, 0.533, 0.6248], ["O", "2i", 0.0633, 0.5293, 0.1342], ["O", "2i", 0.4273, 0.6471, 0.407], ["O", "2i", 0.426, 0.6567, 0.9168], ["O", "2i", 0.4337, 0.137, 0.3383], ["O", "2i", 0.4449, 0.16, 0.8323]], "relaxed_in": "r²SCAN", "starting_structure": "an ordered model of a disordered alloy, made by putting other elements into a structure from the Materials Project or the Crystallography Open Database and relaxing it with the learned potential PET-OMat"}, "values": {"energy_to_exchange_two_nearby_atoms_eV": -0.07}, "ground_state": {"method": "r²SCAN", "program": "dft", "energy_above_hull_meV_per_atom": 27, "magnetic_order": "none"}, "notes_on_the_results": {"notes": ["The cheapest pair is Hf3–Ti (3.48 Å), whose exchange takes −0.07 eV. Since that is below zero, the crystal is lower with some atoms exchanged than in this order.", "The mean distance to the atoms that were nearest to each site goes from 2.11 to 2.03 Å with Ti on Hf3's site (6 O, which end at 1.85 to 2.26 Å) and from 1.96 to 2.07 Å with Hf on Ti's site (4 O).", "The crystal's gap in r²SCAN is 3.32 eV, and the swap leaves no level deep in it, and no free electrons or holes.", "A learned potential (PET-OMat) gave DFT its first guesses, and found no other low minimum by pushing the atoms around this pair, leaving aside any in which it goes back. Also relaxed: Hf3–Ti (3.60 Å), 0.03 eV higher; Hf3–Ti (3.21 Å), 0.04 eV higher; Hf1–Ti (3.44 Å), 0.11 eV higher; Hf1–Ti (3.74 Å), 0.11 eV higher; Hf2–Ti (3.44 Å), 0.18 eV higher; Hf2–Ti (3.82 Å), 0.19 eV higher; Hf1–Ti (3.35 Å), 0.19 eV higher; Hf1–Ti (3.41 Å), 0.21 eV higher."]}, "run_times": {"this_property": ["The learned potential PET-OMat, relaxations of a supercell with an antisite pair (96 atoms, 9 defect positions): 65 s on 16 vCPUs (Intel Xeon).", "r²SCAN relaxation in a fixed cell, 10 runs (96 atoms, 8 k-points): from 62 s to 82 s (both of those: 5 steps) on 16 vCPUs (AMD EPYC), summing to 12 min.", "r²SCAN single point, 24 runs: from 12 s (24 atoms, 72 k-points) to 2.0 min (96 atoms, 8 k-points, spin-polarised) on 16 vCPUs (AMD EPYC), summing to 36 min.", "r²SCAN single point (24 atoms, 32 k-points): 17 s on 4 vCPUs (AMD EPYC).", "Together these used 13 vCPU-hours.", "Its runs, timed or not, include those on the perfect crystal."]}}